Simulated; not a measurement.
{"formula": "Cu2SiS3", "space_group": "Cmc2_1", "property": "barrier to an ion's migration", "of": {"ion": "Cu", "charge": 1, "mechanism": "interstitial", "path": "the easiest"}, "method": {"name": "HSE06 in a supercell, on paths from nudged elastic bands in the learned potential PET-MAD", "program": "The DFT code, with UPET 0.3.1 and ASE 3.30 for the paths", "known_error": "In our tests on 21 barriers of charged defects in insulators, nearly all of them vacancies, HSE06 missed the measured one by 0.16 eV on average and was too low in 17, where r²SCAN missed by 0.13 eV."}, "notes": ["The barrier is the least energy, above the lowest form of one isolated interstitial, at which the hops that were found join into an endless path. The energy to make the interstitial, its binding to other defects, and zero-point motion are left out.", "The supercell has 48 atoms and repeats every 8.8 Å, with the crystal's lattice held. The interstitial is made by adding Cu⁺, against a uniform background charge, so no polaron goes with it. The lattice is r²SCAN's, and HSE06's own could give another barrier. The potential has no notion of charge, so its own energies may be those of another charge.", "The potential's own figures, the hops' lengths and the size corrections come from structures that the learned potential PET-MAD relaxed and DFT didn't. The potential was trained on r²SCAN, and has no notion of charge.", "Each energy has its own size correction, for the strain between the defect and its periodic copies, which the potential finds in a cell of 288 atoms.", "HSE06 samples the supercell's whole zone with one special k-point.", "The search follows a limited number of forms and hops, and can miss a lower path.", "Fixed settings of the search for hops, unless a run says otherwise: BFGS relaxes the defect's forms to 0.015 eV/Å or for 150 steps, whichever comes first. Each hop is first relaxed halfway along, in up to 5 of the roomiest ways past the atoms in between. Only hops that may bear on a barrier, and a few more, get a band, by one of those ways. Another way gets one only if its middle lies below that band's top, so a lower way can be missed. A band starts with 5 to 9 images between its ends, and has springs of 1 eV/Å² and the improved tangent. FIRE moves it to 0.3 eV/Å or for 25 steps, and then, with its top image climbing and looser limits for the others, to 0.04 eV/Å or for 80 steps. A band that passes a resting place is split there. A top image that hasn't settled is then moved on its own, by BFGS. A hop is given up if its ends relax to other places, if over 0.12 eV/Å is left on its top image, or if an atom jumps over 2.2 Å between images. In a larger cell BFGS relaxes each form and saddle to 0.01 eV/Å or for 110 steps, with a saddle kept from moving along its band. Any band still running 120 minutes into the search is stopped, and so is any relaxation at 180 minutes.", "Fixed settings of DFT's correction of a hop: it takes up to 10 quasi-Newton steps, which start from the potential's force constants and move no atom over 0.2 Å. They end once the next is predicted to change the energy by under 0.02 eV, or 0.06 after the last that is allowed, and that change is added. A saddle whose first forces reach 0.15 eV/Å (rms) is also tested by a step off it, if any step is left. HSE06 takes its own such steps after the semilocal functional's, from that one's geometry and force constants wherever it has settled the cell.", "The remaining notes are on the crystal's structure and ground state.", "r²SCAN puts Cu's and Ag's filled d levels too high, so such a compound's gap is typically 0.6 to 1.1 eV too narrow, and can close."], "caution": "Some of these results are doubtful; see the notes after them.", "values": {"barrier_eV": 0.09, "path_crosses_the_crystal": "along c", "hops_calculated_in_DFT": [{"between": "form A and form B", "length_Å": 1.25, "saddle_above_the_lowest_form_eV": 0.06}, {"between": "form A and form A", "atoms_move_by_Å": [2.08, 1.99], "saddle_above_the_lowest_form_eV": 0.09}, {"between": "form A and form B", "atoms_move_by_Å": [1.47, 1.21], "saddle_above_the_lowest_form_eV": 0.09}, {"between": "form B and form B", "atoms_move_by_Å": [1.47, 1.31, 1.25], "saddle_above_the_lowest_form_eV": 0.1}], "energy_above_the_lowest_form_eV": {"form A": 0.0, "form B": 0.04}, "neighbours_of_the_ion_that_moves_farthest": {"at_the_limiting_saddle": "3 S at 2.19 to 2.48 Å and 3 Cu at 2.45 Å", "nearest_other_atom_there": "S at 3.30 Å", "nearest_S_there_had_they_not_moved": "2.08 to 2.43 Å"}, "size_correction_in_the_barrier_eV": -0.02, "by_the_learned_potential_alone": {"barrier_eV": 0.16, "energies_along_the_limiting_hop_without_size_correction_eV": [0.0, 0.09, 0.19, 0.18, 0.15, 0.19, 0.17, 0.13, 0.0], "limiting_hop_bows_by_Å": 0.5}}, "structure": {"cell": {"a": 10.912, "b": 6.351, "c": 6.043}, "sites": [["Cu", "8b", 0.1614, 0.1638, 0], ["Si", "4a", 0, 0.3309, 0.471], ["S", "4a", 0, 0.3448, 0.8429], ["S", "8b", 0.1616, 0.177, 0.375]], "relaxed_in": "r²SCAN", "starting_structure": "a calculated one from the Materials Project"}, "ground_state": {"method": "r²SCAN", "program": "dft", "energy_above_hull_meV_per_atom": 8, "magnetic_order": "none"}, "notes_on_the_results": {"notes": ["As the potential relaxes it, without DFT, the interstitial can rest in several forms. Form A is at (0.23, 0.14, 0.70), with 3 S at 2.18 to 2.45 Å, 1 more S at 3.03 Å and 2 Si at 3.19 to 3.50 Å. Form B, which is 0.10 eV higher, is a pair of Cu atoms 2.41 Å apart, in place of one on a site of Cu. Form C, which is 0.17 eV higher, is at (0.00, 0.00, 0.24), with 3 S at 2.34 to 2.38 Å and 2 Si at 2.61 to 2.67 Å. Form D, which is 0.23 eV higher, is at (0.19, 0.49, 0.23), with 3 S at 2.31 to 2.42 Å and 2 Si at 2.82 to 2.88 Å.", "The path passes a resting place that DFT didn't calculate, and that the potential, on a structure that it alone relaxed, puts within 0.15 eV of the lowest form. If DFT had it lower than that form, the barrier would be higher by the difference.", "In the potential, and before any correction for the cell's size, the limiting hop has a resting place on the way, 0.04 eV below the saddle.", "For comparison, r²SCAN by the DFT code puts the limiting saddle 0.11 eV above the same form of the interstitial, with the same correction for the cell's size, where HSE06 has 0.09.", "On the interstitial as r²SCAN had relaxed it, HSE06 found forces of 0.25 eV/Å (rms), and took 1 step, which moved atoms by up to 0.05 Å. On the saddle as r²SCAN had relaxed it, HSE06 found forces of 0.25 eV/Å (rms), and took 1 step, which moved atoms by up to 0.13 Å.", "Of 40 candidate hops, the potential has a finished band for 32. With no correction for the cell's size, it has the limiting hop's top at 0.19 eV. The lowest hops that this calculation left to the potential are one from form A to form B, in which 3 atoms move together, by 2.51, 2.08 and 1.47 Å, with its top at 0.19 eV; one from form A to form A, in which 2 atoms move together, by 2.39 and 2.08 Å, at 0.24 eV; one from form A to form B, in which 3 atoms move, but not in step, by 2.56, 2.08 and 1.25 Å, at 0.24 eV. Those with no finished band include one from form A to form B, in which 3 atoms move, by 2.62, 1.99 and 1.25 Å, whose roughly relaxed middle lies at 0.18 eV.", "In the supercell the potential has 0.17 eV for the saddle that limits its own easiest path, and on the same structures, with no atom moved, a second potential, PET-OMat, has 0.16 eV."]}, "run_times": {"this_property": ["HSE06 single point, 19 runs: from 16 s (12 atoms, 3×3×3 k-mesh) to 46 s (49 atoms, 1 k-point, charged cell) on 16 vCPUs (AMD EPYC), summing to 11 min.", "r²SCAN single point, 13 runs: from 9 s (12 atoms, 3×3×3 k-mesh) to 37 s (49 atoms, 1 k-point, charged cell) on 4 vCPUs, summing to 4.4 min.", "The learned potential PET-MAD, relaxations and nudged elastic bands for an interstitial's hops, then single points of the smaller cell in PET-OMat (49 atoms, at least 32 paths, minima and saddles relaxed again with 289 atoms): 20 min on 16 vCPUs (AMD EPYC).", "The learned potential PET-MAD, finite-difference Hessian to precondition DFT's steps, 6 runs (49 atoms): 30 to 49 s each on 4 vCPUs, summing to 3.7 min.", "Together these used 8.9 vCPU-hours."]}}